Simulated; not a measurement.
{"formula": "ScZrFeCu", "space_group": "F-43m", "property": "Bader charges", "method": {"name": "r²SCAN, with Bader's analysis of the density", "program": "our DFT code", "known_error": "In our tests on over 100 crystals, our DFT code's and VASP's mean charges of an element differed by 0.01 e in the median, and by about 0.3 e at most, in perchlorates, where our DFT code's match a calculation with all the electrons."}, "notes": ["A Bader charge is not an oxidation state: in a salt it's usually smaller, and in an alloy it also counts how the atoms share the space.", "Our own script averages the atoms' charges, and gives any maximum of the density on a bond between two like atoms of a non-metal or metalloid to those atoms.", "Electrons between the atoms, as in an electride, count as an atom's unless the density has a maximum there.", "The remaining notes are on the crystal's structure and ground state.", "r²SCAN puts the magnetic metals Cr, Fe and Co too low in energy beside many of their compounds, so one that has been made can seem unstable, most of all where that element is among its competing phases.", "r²SCAN can give a metal moments that are too large, or that the real one lacks, and can choose the wrong order."], "values": {"mean_charges_e": {"Sc": 1.44, "Zr": 1.2, "Fe": -1.36, "Cu": -1.27}, "mean_basin_volumes_Å3": {"Sc": 11.1, "Zr": 15.7, "Fe": 20.5, "Cu": 19.2}}, "structure": {"cell": {"a": 6.428}, "sites": [["Sc", "4a", 0, 0, 0], ["Zr", "4b", 0.5, 0.5, 0.5], ["Fe", "4c", 0.25, 0.25, 0.25], ["Cu", "4d", 0.75, 0.75, 0.75]], "relaxed_in": "r²SCAN", "starting_structure": "a calculated one from the Alexandria database"}, "ground_state": {"method": "r²SCAN", "program": "our DFT code", "energy_above_hull_meV_per_atom": 143, "magnetic_order": "ferromagnetic"}, "run_times": {"this_property": ["Our DFT code, r²SCAN single point with Bader charges (4 atoms, 3,456 k-points, spin-polarised): 93 s on 4 vCPUs (Intel Xeon)."]}}